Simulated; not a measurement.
{"step": "Mo(CH2CHCHCH2)3* + O* → Mo(CH2CHCHCH2)2* + CH2CHCH(CH2)O*", "covered_by": "O*, 16 in the cell, or 9.1 a nm²", "face": "Mo(110)", "about": "Part of a network of reactions for the thermal atomic layer deposition of Mo on itself. The slab was cut from the crystal at rev-vdW-DF2's lattice (a = 3.149 Å), and is 6.7 Å thick, with its lowest 50% of atoms held. In rev-vdW-DF2's tests of this slab with Cl, CO and an adatom, a finer k-mesh than the energies' moved an energy of adsorption by up to 0.03 eV (1.5%), a wider cell (where the site was the same) by 0.02 eV (0.8%), and more held layers by 0.02 eV (0.9%), where the percentages are of those energies' mean size. ", "method": "Plane-wave PAW DFT in our DFT code. rev-vdW-DF2 made the structures and vibrations, from starts that learned potentials proposed, and r²SCAN+rVV10, optB88-vdW and RPBE are single points on those structures. optB88-vdW is close kin to rev-vdW-DF2, so their agreement shows little. RPBE has no dispersion, so it binds large fragments too weakly, to the slab and to each other. A star marks what is adsorbed. Energies are electronic, with no zero-point energy unless they say so. PET-MAD ran with D3 dispersion. The slab is Mo100, with its lowest 50 atoms held, in a cell of 1.75 nm² by 27.5 Å, with a dipole correction. Its k-mesh is 2×2 shifted for structures and 3×3 for energies, which are extrapolated from a Gaussian smearing of 0.2 eV. Each energy had a search for lower electronic states. rev-vdW-DF2's also tested for a magnet, and the other methods have spin only where it found one. In a bond or a structure the slab's atoms are marked (s) and the layer's (l), and z is from the slab's highest atom under the layer alone. Atoms count as bonded within 1.22 times the sum of their covalent radii plus 0.1 Å, and hollows of different stacking aren't told apart. Wavenumbers are with the slab held still, so by the reduced mass the stretch of a bond to one of its atoms is too low, by up to about half where that atom is much the lighter. The layer is held still too, so the stretch of a heavy atom's bond to one of its light atoms can be several times too low. The layer's copies are spectators, and whatever the equation names is added to them. Every structure has that same count, which stay whole on the slab but are arranged anew, and its energy is taken against the layer alone, as its own search arranged it, which needn't be the lowest way. What is added can squeeze the spectators into the rest of a small cell, which can cost more than on a wide face at this coverage. Only a metal atom that is added, bare or in a complex, may bond to spectators, and not if one of its ligands is their like. Any other bond to one counts as another species, and so as another step. Whether such a layer would form, or last at a process's temperature, isn't tested here. Each reactant and product is at its lowest found, in a cell of its own with the whole layer. But Mo(CH2CHCHCH2)3* was sought by landing the free molecule, so a lower form may lie behind a barrier. A path may pass through such a form, and the values still count from the given one.", "the_layer_alone_in_rev-vdW-DF2": {"copies_by_their_bonds": {"O to 3 Mo": 15, "O to 4 Mo": 1}}, "search": "The learned potential PET-MAD began 64 scans, and refined the lowest. DFT tried 2 of its lowest paths, and a lower one may exist. Moves between sites, of the spectators too, are taken to be faster than the step.", "known_errors": ["Against 15 barriers of small molecules on Ru, Rh, Ir and NiAl, derived from measurements (three are those of functionals that match molecular beams, one of them RPBE), the mean absolute error was 0.41 eV (46% of the mean size) in rev-vdW-DF2, 0.50 (55%) in r²SCAN+rVV10, 0.35 (39%) in optB88-vdW and 0.16 (18%) in RPBE. On average rev-vdW-DF2 put the 7 from the gas 0.56 eV (77%) too low, the 5 splittings on the surface 0.29 eV (31%) too low and the 3 recombinations 0.28 eV (22%) too high. In rev-vdW-DF2, 29 differences between them of over 0.2 eV (0.87 on average) were 58% off, and 86% had the right sign. So rev-vdW-DF2 missed our pass mark (0.2 eV and 25%, with differences under 50% off and 85% right in sign). RPBE met it. Trends between faces are barely tested. No measured case had a halogen, a precursor or a large ligand, or was on Mo or a silicide.", "In all 26 whole reactions that were checked against tabulated enthalpies (of metal halides, carbonyls and RuO₄), all four methods put the way from the gaseous precursor to the film too far uphill, by a mean 1.6 to 1.9 eV a molecule (47% to 57% of the mean size). Their spread doesn't show this error, and how it's shared among the steps is unknown.", "That check is of clean faces. Among spectators only two values were checked, water's binding among O on Ru and CO's barrier to burning among O on Rh (with 0.44 of a layer, against the measured 0.5), and the mean absolute error was 0.18 eV (20% of the mean size) in rev-vdW-DF2, 0.33 (37%) in r²SCAN+rVV10, 0.18 (21%) in optB88-vdW and 0.27 (30%) in RPBE. These are too few for a pass.", "A lower arrangement may exist. A fragment that is no step's reactant has seldom had such a start.", "Of 161 random states and tops on covered faces, a search twice as long from another seed found one lower by over 0.1 eV for 29 (18%), by 1.12 eV at most, and only a higher one for 25. It found one for 1 of the 2 that had none.", "In 14 random cases with no spin in the narrower cells, VASP's r²SCAN+rVV10 gave the saddles' heights over their two ends within 0.008 eV of this program's on average (1.0% of their mean size), and 0.04 eV at worst."], "outcome": "On the lowest proposed path DFT couldn't converge this step's saddle, so the barrier is only an estimate, which may be too high or too low. The top is no stationary point: DFT relaxed it with its reacting coordinates held where PET-MAD's path was highest, and with springs on any other bond within the adsorbate that was about to part. Its distances from the slab were held too, as a first relaxation slid away from that point or was otherwise unsound. ", "in_rev-vdW-DF2": {"apart": {"Mo(CH2CHCHCH2)3*": "Mo to 4 Mo; C to 2 Mo (×6); H to 1 Mo (×2); C to 1 Mo (×2); Mo to a spectator's O", "O*": "O to 3 Mo"}, "at_the_top": {"bonds_to_the_slab_Å": {"Mo1–Mo(s)": [2.57, 2.62, 2.82], "C7–Mo(s)": [2.35, 2.47], "C9–Mo(s)": [2.25], "C22–Mo(s)": [2.45, 2.52, 2.64], "H24–Mo(s)": [2.07], "C29–Mo(s)": [2.46, 2.56, 2.6], "H31–Mo(s)": [2.14], "O32–Mo(s)": [2.0, 2.04, 2.1]}, "own_bonds_Å": {"C2–C5": 1.35, "C5–C7": 1.48, "Mo1–C9": 2.27, "C7–C9": 1.5, "Mo1–H10": 2.01, "C9–H10": 1.14, "Mo1–C12": 2.35, "Mo1–C15": 2.38, "C12–C15": 1.41, "Mo1–C17": 2.33, "C15–C17": 1.4, "Mo1–C19": 2.24, "C17–C19": 1.45, "C22–H24": 1.16, "C22–C25": 1.47, "C25–C27": 1.34, "C27–C29": 1.46, "C29–H31": 1.16}, "bader_charge_e": -1.96, "bader_charges_e": {"Mo1": 0.77, "C2": -0.02, "C5": -0.09, "C7": -0.29, "C9": -0.43, "C12": -0.21, "C15": -0.09, "C17": -0.13, "C19": -0.29, "C22": -0.43, "C25": -0.04, "C27": 0.01, "C29": -0.41, "O32": -0.98}, "work_function_eV": {"the_layer_alone": 5.62, "with_it": 4.63}, "wavenumbers_cm-1": "36 71 76 96 98 103 123 134 141 149 161 170 177 214 230 250 268 286 291 311 322 344 370 382 384 417 425 436 474 477 512 533 557 574 596 620 637 689 702 735 821 835 867 897 907 920 936 944 951 970 997 1023 1025 1062 1065 1068 1102 1129 1157 1162 1164 1174 1219 1221 1225 1238 1284 1299 1311 1332 1351 1356 1395 1397 1449 1484 1566 1606 2185 2292 2491 2882 2883 2959 2976 2981 3007 3015 3027 3033 3060 3062 3068 3095 3100 3156", "to_the_nearest_spectators_Å": ["H18–O(l) 2.05", "H30–O(l) 2.12", "H23–O(l) 2.13"]}}, "notes": ["Some of the clean face's values are from a cell of another width."], "doubts": ["Some of these results are doubtful; see the notes after them."], "notes_on_the_results": {"doubts": ["In rev-vdW-DF2 1 of 7 starts of Mo(CH2CHCHCH2)3* on the clean face didn't stay as they were. The lowest of those became Mo(CH2CHCHCH2)2(CH2CHCHCH)* + H*, 3.44 eV above the given state, which may be short-lived."]}, "run_times": ["a search for a fragment's layers with the learned potential PET-MAD (137 atoms): 3,365 s on 16 vCPUs (AMD EPYC).", "anneals by molecular dynamics, and relaxations with a learned potential, and not DFT (116 atoms): 121 s on one shared H100.", "relaxations with a learned potential, and not DFT (116 atoms): 2 s on one shared H100.", "rev-vdW-DF2 relaxation of a slab in our DFT code, 5 runs (116 atoms): 97 to 419 s each on 16 vCPUs (AMD EPYC, Intel Xeon).", "rev-vdW-DF2 single point on a slab in our DFT code, with a search for lower electronic states, 2 runs (116 atoms): 69 to 389 s each on 16 vCPUs (AMD EPYC).", "a search for a fragment's poses with the learned potential PET-MAD (131 atoms): 1,728 s on 16 vCPUs (Intel Xeon).", "a search for a step's saddles with the learned potential PET-MAD, 2 runs (132 to 148 atoms): 6,378 to 7,251 s each on 16 vCPUs (AMD EPYC, Intel Xeon).", "a search for a fragment's poses among spectators with the learned potential PET-MAD (147 atoms): 2,079 s on 16 vCPUs (Intel Xeon).", "rev-vdW-DF2 search for a saddle and its ends in our DFT code, with the learned potential PET-MAD choosing the steps (148 atoms): 11,090 s on 16 vCPUs (AMD EPYC).", "a run of our DFT code that needed more memory, 2 runs (116 to 148 atoms): 246 to 295 s each on 16 vCPUs (AMD EPYC).", "rev-vdW-DF2 single point on a slab in our DFT code, with a search for lower electronic states, 2 runs (116 to 148 atoms): 346 to 360 s each on 32 vCPUs (AMD EPYC).", "r²SCAN+rVV10 single point on a slab in our DFT code, with a search for lower electronic states, 2 runs (116 to 148 atoms): 478 to 479 s each on 16 vCPUs (AMD EPYC).", "optB88-vdW single point on a slab in our DFT code, with a search for lower electronic states, 2 runs (116 to 148 atoms): 127 to 491 s each on 16 vCPUs (AMD EPYC, Intel Xeon).", "RPBE single point on a slab in our DFT code, with a search for lower electronic states, 2 runs (116 to 148 atoms): 114 to 377 s each on 16 vCPUs (AMD EPYC, Intel Xeon).", "rev-vdW-DF2 relaxation of a held top in our DFT code, with the learned potential PET-MAD choosing the steps (148 atoms): 1,633 s on 16 vCPUs (Intel Xeon).", "rev-vdW-DF2 force constants of an adsorbate by finite differences in our DFT code, 6 runs (148 atoms): 1,346 to 5,480 s each on 16 vCPUs (AMD EPYC, Intel Xeon)."]}